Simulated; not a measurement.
{"formula": "Rb2GeTeSe2", "space_group": "C2/m", "property": "refractive index and optical absorption", "method": {"name": "r²SCAN+rVV10 by independent particles, moved to HSE06's gap, without excitons, local fields, phonons or spin–orbit coupling", "program": "dft", "known_error": "In our tests on 54 crystals with direct gaps over 1.2 eV, it missed the refractive index measured below the gap by 3% on average, while Abbe numbers were about a quarter too high, and absorption near the edge was often only half the measured."}, "notes": ["If p, d or f levels of Te form a band edge, spin–orbit coupling mixes them, which can brighten a weak or forbidden transition, though not one that parity forbids, and can shrink the spread between polarisations.", "The onsets share the error of HSE06's gap. In our tests on 150 semiconductors to which it gave 1 to 4 eV, HSE06 missed the measured gap by 0.3 eV on average, and was up to about 1 eV too narrow in ionic ones.", "Coordinates of k are in the reciprocal axes of the conventional cell.", "The remaining notes are on the crystal's structure and ground state.", "The gap in r²SCAN+rVV10 is typically 20 to 30% too narrow, by our tests."], "caution": "Some of these results are doubtful; see the notes after them.", "values": {"refractive_index_at_long_wavelengths": 2.18, "electronic_permittivity": 4.74, "refractive_index_at_589_nm": 2.36, "refractive_index_at_589_nm_by_polarisation": {"along b": 2.18, "at 49° from a": 2.32, "at 14° from c": 2.55}, "birefringence_at_long_wavelengths": 0.26, "birefringence_at_589_nm": 0.378, "abbe_number": null, "onset_of_direct_absorption_at_1_per_μm_eV": 2.4, "onset_above_band_gap_eV": 0.48, "onset_of_direct_absorption_at_10_per_μm_eV": 3.12, "direct_absorption_at_589_nm_per_μm": 0, "efficiency_of_an_ideal_solar_cell_0.5_μm_thick_by_direct_absorption_percent": 11.7}, "structure": {"cell": {"a": 13.995, "b": 7.244, "c": 10.255, "beta": 124.62}, "sites": [["Rb", "4i", 0.08, 0, 0.3658], ["Rb", "4i", 0.2823, 0, 0.1549], ["Ge", "4i", 0.3823, 0, 0.8158], ["Te", "4i", 0.3995, 0, 0.5836], ["Se", "4g", 0, 0.2515, 0], ["Se", "4i", 0.2013, 0, 0.7697]], "relaxed_in": "r²SCAN+rVV10", "starting_structure": "a calculated one from the Open Quantum Materials Database"}, "ground_state": {"method": "r²SCAN+rVV10", "program": "dft", "energy_above_hull_meV_per_atom": 5, "magnetic_order": "none"}, "notes_on_the_results": {"notes": ["Every transition is moved up by 0.56 eV, which makes the least direct gap 2.11 eV, as in HSE06. The band gap in HSE06 is 1.92 eV, and without phonons nothing is absorbed between the two.", "The transition across r²SCAN+rVV10's least direct gap, at a point near k = (1, 0, −0.39), is forbidden or nearly so: its Kane energy 2|p|²/m is under 0.01 eV. The first transition at that point whose mean Kane energy is 1 eV or more lies 1.64 eV higher.", "Some polarisation reaches 1 per μm at 2.35 eV, and at 2.48 eV all of them do, a spread of 0.13 eV. The first polarisation lies at 4° from a and the last at 62° from c, 59° apart.", "Up to 9 eV, the mean ε₂, smoothed by 0.1 eV, has peaks of 3.3 at 4.0 eV, 8.7 at 6.2 eV and 6.5 at 7.3 eV.", "The mean index rises by 0.1694 from 656 to 486 nm, for an Abbe number of 8.0, which doesn't count, since the crystal absorbs at or near those wavelengths.", "Sunlight (AM1.5G) offers 16.5 mA/cm² above the band gap of 1.92 eV, of which a film 500 nm thick on a mirror, with no reflection at its front, absorbs 7.9 by direct transitions. With only the radiative loss of a perfect absorber with that gap, a film's efficiency would be 11.7%.", "Spin–orbit coupling, which is left out, narrows the least direct gap by 0.14 eV, and may move the onsets by as much. The absorption at 589 nm could then be much stronger."]}, "run_times": {"this_property": ["HSE06 single point with band energies (12 atoms, 45 k-points, bands at 6 k-points): 31 s on 32 vCPUs (Intel Xeon).", "r²SCAN+rVV10 single point with independent-particle optics (12 atoms, 45 k-points, 153 bands, k·p interpolation between the k-points): 1.9 min on 4 vCPUs (Intel Xeon).", "r²SCAN+rVV10 single point with independent-particle optics (12 atoms, 45 k-points, 1 k-point for the optics, 25 empty bands): 73 s on 4 vCPUs (Intel Xeon).", "Together these used 29 vCPU-minutes."]}}